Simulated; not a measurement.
{"formula": "InGaAlSb3", "space_group": "Imm2", "property": "surface energy and band edges", "of": {"face": "(0 1 1)", "terminations": ["Ga, with Sb at 0.34 Å beneath it as cut", "Sb, with In at 0.39 Å beneath it as cut"]}, "method": {"name": "r²SCAN+rVV10 on a slab", "program": "dft"}, "notes": ["The cut breaks 2.3 Al–Sb (2.67 Å), 2.3 Ga–Sb (2.67 Å) and 2.3 In–Sb (2.79 Å) bonds per nm², for the two new faces together.", "The slab's two sides differ, so its energy and stress are their means, and any pair of numbers is in the order of the terminations.", "The slab is bare and stoichiometric. A learned potential (PET-OMat) chose its cut.", "The values leave out spin–orbit coupling.", "The remaining notes are on the crystal's structure and ground state.", "Without spin–orbit coupling, a narrow gap in r²SCAN+rVV10 of a compound of Sb, Te, Hg or Tl can be too wide as well as too narrow.", "With spin–orbit coupling a gap in r²SCAN+rVV10 is usually too narrow, so it needn't be nearer the real one than the gap without."], "caution": "Some of these results are doubtful; see the notes after them.", "values": {"mean_surface_energy_J_per_m2": null, "ionisation_energy_eV": null, "electron_affinity_eV": null}, "structure": {"cell": {"a": 4.417, "b": 4.424, "c": 18.834}, "sites": [["In", "2a", 0, 0, 0], ["Ga", "2a", 0, 0, 0.3305], ["Al", "2a", 0, 0, 0.6705], ["Sb", "2b", 0, 0.5, 0.2509], ["Sb", "2b", 0, 0.5, 0.5911], ["Sb", "2b", 0, 0.5, 0.9095]], "relaxed_in": "r²SCAN+rVV10", "starting_structure": "a calculated one from the Materials Project", "slab": {"atoms": 36, "thickness_A": 25.8, "surface_cell": {"a": 4.42, "b": 9.92, "gamma": 77.1}}}, "ground_state": {"method": "r²SCAN+rVV10", "program": "dft", "energy_above_hull_meV_per_atom": 13, "magnetic_order": "none"}, "notes_on_the_results": {"notes": ["As cut, the slab seems to have an electric field inside, from a polar cut or from charge that passes between its sides, and it wasn't relaxed. Another termination of this face needn't have one. Such a field tilts a slab's levels, and makes its energy depend on its thickness. So its figures are unreliable, and none is given as a value."], "on_the_method": {"known_error": "None applies, since it gives no value."}}, "run_times": {"this_property": ["The learned potential PET-OMat, first guess at the structure, which DFT may not use (6 atoms): 8 s on 4 vCPUs (AMD EPYC).", "The learned potential PET-OMat, screening and relaxations of candidate slabs, 5 runs (at most 128 atoms): from 24 s (1 face) to 2.6 min (15 faces) on 16 vCPUs, summing to 5.3 min.", "r²SCAN+rVV10 relaxation in a fixed cell, 7 runs (cell with vacuum): from 23 s (24 atoms, 16 k-points, 4 steps) to 1.9 min (36 atoms, 45 k-points, 6 steps) on 16 vCPUs (AMD EPYC), summing to 7.9 min.", "r²SCAN+rVV10 single point, 25 runs: from 12 s (12 atoms, 100 k-points) to 3.0 min (36 atoms, 78 k-points, cell with vacuum) on 16 vCPUs (AMD EPYC), summing to 29 min.", "r²SCAN+rVV10 single point, 5 runs: from 17 s (6 atoms, 168 k-points) to 28 s (30 atoms, 4 k-points, cell with vacuum) on 4 vCPUs (AMD EPYC), summing to 1.9 min.", "r²SCAN+rVV10 single point with band energies, 2 runs (cell with vacuum): 56 s (36 atoms, 25 k-points, bands at 20 k-points) and 2.4 min (48 atoms, 14 k-points, bands at 15 k-points) on 16 vCPUs (AMD EPYC).", "r²SCAN+rVV10 single point with band energies, 2 runs (6 atoms, bands at 1 k-point): 13 s (72 k-points) and 15 s (147 k-points) on 4 vCPUs (AMD EPYC).", "HSE06 single point with band energies (6 atoms, 72 k-points, bands at 2 k-points): 33 s on 16 vCPUs (Intel Xeon).", "HSE06 single point, 3 runs (cell with vacuum): from 8.6 min (24 atoms, 9 k-points) to 22 min (30 atoms, 4 k-points) on 16 vCPUs (AMD EPYC), summing to 47 min.", "Together these used 25 vCPU-hours.", "These runs were for 7 cuts of its faces together."]}}